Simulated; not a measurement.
{"material": "amorphous HfSiO₄", "defect": "interstitial H", "method": "These results are calculated by density functional theory, in the hybrid HSE06 unless a key names another functional. The film is modelled by 6 periodic cells, with no surface, which were chosen from 8 for a low energy, a wide gap and few dangling bonds. First the learned potential PET-MAD-S 1.6 quenched them from the melt at about 70 K/ps, with springs to keep hot anions from pairing. r²SCAN then aged each by keeping whichever of over 100 local disturbances lowered it, and r²SCAN+rVV10 relaxed it to zero stress. Plain r²SCAN then relaxed its atoms once more. Each site is a random hollow of a cell. The film only relaxes about the defect, and isn't melted or annealed with it, so an impurity that was there during growth may be bonded otherwise. The search can move the defect by a bond or more, and to another place at each charge. Our plane-wave PAW DFT code relaxed each charge at fixed volume and spin, first in r²SCAN (500 eV) from distorted starts and from the neighbouring charges' structures, and then in HSE06 (450 eV) from the best of those, at Γ. Spin–orbit coupling and zero-point motion are left out. Charged cells have Kumagai and Oba's correction, and vertical levels that of Gake et al., both in our own code, with the film's dielectric constants from perturbation theory in r²SCAN, at Γ in one to three of its cells.", "known_error": "In our tests, mostly on vacancies, H and main-group guests in oxides and nitrides, a site's thermodynamic level in HSE06 moved by 0.05 eV in VASP at the same structures (root mean square), by 0.2 in a cell four times as large, and by 0.2 with 60% more starts, which moved a mean of six sites by 0.1. Most hardly moved, and a few by 1 eV or more. Those starts moved HSE06's vertical levels by 0.4 eV, and formation energies in both HSE06 and r²SCAN by 0.2, apart from two sites in Si₃N₄. Where we compared them, HSE06's gaps of such cells lay from about 1.5 eV under measured ones (SiO₂ and AlN) to about 1 over (Nb₂O₅), so whether a level near an edge is in a real film's gap isn't settled.", "check_against_measurements": "In HSE06, eleven vertical levels in amorphous oxides were 0.9 eV from measured absorption, photoemission and detrapping energies (root mean square), which misses our bar of 0.6, though an absorption also has the attraction that these leave out. The error in a change was 1.2 eV, against 2.1 for predicting none. HSE06's thermodynamic levels in two silicate glasses failed against redox potentials in melts: under 80% of pairs were in order, and changes were worse than predicting none. A melt compensates each charge and these cells don't, and the errors follow the defect's charge, by about 1 eV for each unit.", "definitions": "A level is the Fermi level at which two relaxed charges are equal in energy, whatever barrier lies between them. A vertical level keeps the atoms of its first charge, and has no attraction between electron and hole. Each method's edges are its own highest filled and lowest empty levels of the same cell with nothing added. They can be tail states, and they and the film's own traps can lie on the miscoordinated atoms that a fast quench leaves. U is the level at which a charge gains an electron less that at which it loses one. It is given only at sites where every carrier is on or beside the defect, so its mean needn't be the difference of the mean levels. A carrier counts as spread if under about half of it lies in a sphere of 15 atoms' volume. So small a cell can't hold a shallow, hydrogen-like state. A state with no unpaired electron is spin-restricted. Each method has its own state of each charge, which is the lowest that it found, except that one with a spread carrier has to be 0.7 eV lower to count, and one with a carrier trapped elsewhere 0.5 eV. Charges that weren't tried can be lower, as the film itself can trap further carriers. A bond is any contact within 0.45 Å of the covalent radii's sum that no third atom bridges at over 80°. Formation energies have the Fermi level at the method's own valence edge, and exchange atoms with H₂ molecules. They leave out what the glass itself gained, where undoing the defect shows a gain. An atom's spin or share is that in its Voronoi cell.", "charges_tried": ["+1", "0", "−1"], "site": "2 of 12", "place_angstrom": [6.18, 10.66, 8.67], "the_host_cells_atoms_by_number_of_bonds_in_r2scan": {"Hf": {"5": 3, "6": 8, "7": 5, "8": 2}, "O": {"2": 35, "3": 32, "4": 5}, "Si": {"4": 18}}, "structure_before_relaxing_made_from_the_r2scan_host": {"lattice_angstrom": [[11.216, -0.168, -0.146], [-0.168, 11.274, -0.493], [-0.139, -0.49, 11.715]], "positions_angstrom": {"Hf1": [1.93, 1.25, 8.39], "Hf2": [2.91, 9.06, 1.54], "Hf3": [10.09, 8.39, 4.92], "Hf4": [0.16, 4.84, 1.02], "Hf5": [9.53, 5.81, 10.0], "Hf6": [2.87, 10.13, 9.76], "Hf7": [6.29, 4.38, 2.33], "Hf8": [3.73, 6.86, 9.02], "Hf9": [10.75, 9.46, 1.72], "Hf10": [5.75, 0.67, 1.84], "Hf11": [1.45, 8.65, 7.02], "Hf12": [9.83, 2.53, 3.53], "Hf13": [9.43, 9.12, 8.58], "Hf14": [6.83, 5.53, 8.17], "Hf15": [1.08, 7.36, 10.75], "Hf16": [6.08, 7.21, 0.32], "Hf17": [0.97, 0.13, 5.03], "Hf18": [6.47, 8.53, 9.3], "O19": [9.74, 5.62, 2.14], "O20": [7.27, 0.01, 6.18], "O21": [1.06, 9.47, 5.3], "O22": [1.35, 10.7, 2.19], "O23": [5.61, 6.73, 10.04], "O24": [9.31, 8.12, 2.23], "O25": [11.22, 6.27, -0.28], "O26": [7.49, 9.39, 7.6], "O27": [4.58, 8.04, 1.12], "O28": [2.6, 1.83, 1.89], "O29": [9.45, 2.21, 8.17], "O30": [4.78, 4.81, 3.42], "O31": [7.71, 4.03, 3.76], "O32": [6.89, 4.81, 6.34], "O33": [3.09, 2.79, 7.92], "O34": [0.94, 1.02, 6.74], "O35": [7.64, 3.45, 0.33], "O36": [2.51, 5.75, 4.5], "O37": [10.19, -0.3, 8.95], "O38": [7.93, 9.89, 9.94], "O39": [8.47, 1.25, 4.09], "O40": [7.17, 4.47, 9.86], "O41": [9.7, 3.88, 11.03], "O42": [3.83, 0.64, 9.33], "O43": [7.16, 6.43, 2.04], "O44": [5.62, 9.14, 5.75], "O45": [0.48, 1.97, 9.48], "O46": [6.55, 2.37, 5.43], "O47": [9.89, 2.95, 1.48], "O48": [4.76, 4.96, 8.35], "O49": [11.25, 4.01, 7.08], "O50": [0.69, 6.78, 6.68], "O51": [2.0, 0.77, -0.49], "O52": [8.05, 7.11, 8.97], "O53": [5.71, 2.35, 10.27], "O54": [11.26, 1.35, 3.76], "O55": [1.95, -0.84, 8.53], "O56": [7.51, 0.28, 1.08], "O57": [3.42, 7.96, 6.87], "O58": [9.55, 10.2, 0.39], "O59": [0.28, 7.05, 3.86], "O60": [8.51, 6.8, -0.02], "O61": [8.97, 4.82, 8.13], "O62": [2.76, 0.8, 4.42], "O63": [4.92, 6.66, 5.15], "O64": [4.0, 4.26, 5.93], "O65": [10.4, 7.92, 9.88], "O66": [4.52, 8.95, 9.31], "O67": [2.79, 6.28, 10.58], "O68": [2.41, 8.95, 11.32], "O69": [0.91, 8.43, 1.08], "O70": [9.02, 3.35, 5.86], "O71": [3.8, 10.9, 1.83], "O72": [0.2, 5.91, 9.16], "O73": [5.77, 7.29, 7.58], "O74": [6.1, 0.27, 3.76], "O75": [1.98, 8.13, 9.0], "O76": [10.45, 9.96, 3.64], "O77": [1.57, 5.7, 2.08], "O78": [9.32, 1.36, 10.7], "O79": [4.89, 0.57, -0.14], "O80": [2.42, 5.34, 7.86], "O81": [9.3, 6.49, 4.73], "O82": [10.82, 4.25, 3.93], "O83": [3.54, 2.85, -0.38], "O84": [6.97, 9.04, -0.13], "O85": [8.25, 8.99, 5.14], "O86": [5.72, 2.57, 1.97], "O87": [-0.79, 8.85, 7.06], "O88": [5.74, 5.06, 0.31], "O89": [2.63, 7.98, 3.17], "O90": [1.11, 3.29, 0.37], "Si91": [7.08, 0.92, 4.85], "Si92": [2.23, 2.15, 0.32], "Si93": [10.29, 5.73, 3.76], "Si94": [9.19, 3.06, 0.0], "Si95": [7.47, 3.69, 5.36], "Si96": [4.91, 7.8, 6.26], "Si97": [8.21, -0.95, 0.35], "Si98": [8.7, 6.79, 1.59], "Si99": [3.6, 4.21, 7.48], "Si100": [6.42, 3.61, 10.97], "Si101": [4.05, 5.35, 4.75], "Si102": [7.13, 9.71, 6.02], "Si103": [10.17, 1.27, 9.29], "Si104": [1.81, 6.64, 3.36], "Si105": [4.61, 1.87, -1.09], "Si106": [2.7, 0.56, 2.85], "Si107": [0.77, 5.55, 7.69], "Si108": [9.69, 3.58, 7.34], "H109": [6.18, 10.66, 8.67]}}, "gap_in_hse06_ev": 6.01, "gap_in_r2scan_ev": 4.84, "levels": [{"charges": "+1/0", "above_valence_edge_in_hse06_ev": 5.26, "below_conduction_edge_in_hse06_ev": 0.75, "above_valence_edge_in_r2scan_ev": 4.36, "notes_on_hse06": ["Here the spin changes on the atoms beside the H, and hardly on the H itself."]}, {"charges": "0/−1", "above_valence_edge_in_hse06_ev": 2.97, "below_conduction_edge_in_hse06_ev": 3.04, "above_valence_edge_in_r2scan_ev": 2.12, "notes_on_hse06": ["Here the spin changes on the atoms beside the H, and hardly on the H itself."]}, {"charges": "+1/−1", "above_valence_edge_in_hse06_ev": 4.11, "below_conduction_edge_in_hse06_ev": 1.9, "above_valence_edge_in_r2scan_ev": 3.24}], "vertical_levels": [{"from_charge": "0", "to_charge": "+1", "above_valence_edge_in_hse06_ev": 3.22, "below_conduction_edge_in_hse06_ev": 2.79}, {"from_charge": "−1", "to_charge": "0", "above_valence_edge_in_hse06_ev": 0.35, "below_conduction_edge_in_hse06_ev": 5.66}], "u_by_charge_in_hse06_ev": {"0": -2.29}, "states_in_hse06": [{"charge": "+1", "unpaired_electrons": 0, "carriers": "on or beside the defect", "lowest_of_the_charges_tried_at_fermi_levels": "below 4.11 eV", "formation_energy_in_hse06_ev": -3.37, "formation_energy_in_r2scan_ev": -2.5, "correction_included_in_hse06_ev": 0.2, "bonds_of_the_added_H": "O at 0.99 Å", "unpaired_electrons_tried_in_either_method": [0], "starts": {"HSE06": 1, "r²SCAN": 25}, "largest_force_ev_per_angstrom": 0.03, "relaxed_positions_of_atoms_that_moved_over_0.15_angstrom": {"Hf3": [9.78, 8.3, 4.82], "O21": [1.54, 9.65, 5.37], "O44": [5.45, 9.22, 5.86], "O45": [0.51, 1.75, 9.57], "O51": [1.84, 0.9, -0.29], "O54": [11.26, 1.22, 3.65], "O76": [10.57, 9.83, 3.77], "O81": [9.22, 6.35, 4.72], "O85": [7.98, 8.9, 5.06], "O87": [-0.84, 8.89, 6.86], "Si92": [2.29, 2.31, 0.5], "H109": [12.07, 11.83, 10.14]}}, {"charge": "0", "unpaired_electrons": 1, "carriers": "on or beside the defect", "formation_energy_in_hse06_ev": 1.89, "formation_energy_in_r2scan_ev": 1.86, "bonds_of_the_added_H": "O at 0.98 Å", "atoms_with_most_spin": [{"atom": "Hf13", "spin": 0.45, "from_the_added_atom_angstrom": 2.6, "bonds": "O at 2.00, O at 2.07, O at 2.18, O at 2.21, O at 2.25, O at 2.33 Å"}, {"atom": "Hf3", "spin": 0.16, "from_the_added_atom_angstrom": 3.7, "bonds": "O at 1.94, O at 2.05, O at 2.07, O at 2.08, O at 2.46, O at 2.52 Å"}], "other_minima": [{"uncorrected_energy_over_this_in_hse06_ev": 0.44, "unpaired_electrons": 1}], "unpaired_electrons_tried_in_either_method": [1], "starts": {"HSE06": 2, "r²SCAN": 36}, "largest_force_ev_per_angstrom": 0.043, "relaxed_positions_of_atoms_that_moved_over_0.15_angstrom": {"Hf3": [10.01, 8.07, 5.22], "Hf9": [10.78, 9.38, 1.93], "Hf11": [1.59, 8.81, 7.04], "Hf12": [9.91, 2.32, 3.41], "Hf13": [9.42, 8.93, 8.44], "Hf17": [1.12, 0.01, 5.16], "O21": [1.93, 9.71, 5.39], "O22": [1.43, 10.62, 2.33], "O29": [9.45, 2.38, 8.13], "O37": [10.03, -0.16, 8.61], "O38": [8.13, 9.81, 9.97], "O47": [9.92, 2.84, 1.38], "O49": [11.2, 4.16, 6.95], "O50": [0.53, 6.98, 6.68], "O54": [11.19, 1.01, 3.7], "O55": [2.01, -0.76, 8.65], "O57": [3.48, 7.87, 6.98], "O58": [9.58, 10.17, 0.6], "O59": [0.24, 6.89, 3.91], "O62": [2.74, 0.95, 4.43], "O76": [10.75, 9.56, 3.98], "O80": [2.36, 5.45, 7.75], "O81": [9.29, 6.2, 4.79], "O82": [10.83, 4.07, 3.81], "O85": [8.22, 8.82, 5.24], "O87": [-0.48, 9.29, 7.0], "Si93": [10.28, 5.55, 3.74], "Si103": [10.11, 1.4, 9.21], "Si107": [0.72, 5.68, 7.63], "Si108": [9.67, 3.72, 7.25], "H109": [10.42, 11.08, 7.32]}}, {"charge": "−1", "unpaired_electrons": 0, "lowest_of_the_charges_tried_at_fermi_levels": "above 4.11 eV", "formation_energy_in_hse06_ev": 4.86, "formation_energy_in_r2scan_ev": 3.98, "correction_included_in_hse06_ev": 0.15, "bonds_of_the_added_H": "Hf at 1.93, Hf at 2.32 Å", "other_minima": [{"uncorrected_energy_over_this_in_hse06_ev": 0.1, "unpaired_electrons": 0}], "unpaired_electrons_tried_in_either_method": [0], "starts": {"HSE06": 2, "r²SCAN": 22}, "largest_force_ev_per_angstrom": 0.04, "relaxed_positions_of_atoms_that_moved_over_0.15_angstrom": {"Hf3": [10.21, 8.35, 5.08], "Hf13": [9.74, 9.26, 8.79], "Hf15": [0.94, 7.57, 10.66], "O28": [2.51, 1.73, 1.76], "O37": [10.15, -0.14, 8.84], "O45": [0.41, 2.14, 9.42], "O51": [2.02, 0.96, -0.79], "O52": [7.95, 7.0, 8.99], "O55": [2.15, -0.8, 8.43], "O58": [9.55, 10.3, 0.5], "O60": [8.41, 6.67, 0.02], "O65": [10.09, 7.74, 10.16], "O67": [2.69, 6.41, 10.64], "O72": [0.1, 6.12, 9.04], "O85": [8.38, 8.97, 5.28], "O87": [-0.68, 8.86, 7.22], "H109": [11.48, 9.42, 9.59]}}]}